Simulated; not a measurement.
{"formula": "C3H7NO2S", "space_group": "P2_12_12_1", "property": "relaxed structure and formation energy", "method": {"name": "r²SCAN+rVV10", "program": "dft", "known_error": "On molecular and organic crystals with hydrogen in our tests, none with a Hubbard U, it put 14 formation energies 0.1 eV per atom below their measured enthalpies, and made volumes 5% too small, on average. Its competing phases and elements may have used any of our builds. Put on one zero, their energies agreed within 0.13 meV per atom in nine of ten, but about one magnetic run in fifty ended in another state."}, "notes": ["The hull is built from a list of measured and predicted phases of these elements, in the same method. Most of those were relaxed by a learned potential and then loosely by DFT, which in a few left the potential's cell as it was.", "The formation energy leaves out zero-point energy, which matters with so much hydrogen, and in our tests those of compounds rich in N–H bonds lay 0.06 to 0.19 eV per atom below their measured enthalpies.", "The cohesive energy is relative to free atoms, and not to free molecules.", "An organic compound can lie far above the hull and still keep, since its bonds change only over high barriers.", "The groups are judged by their atoms' distances, and leave out bonds to metals.", "A label such as C1 counts that element's sites, in the structure's order.", "The formation energy is relative to graphite, H₂ molecules, O₂ molecules, N₂ molecules and orthorhombic S₈.", "Another structure of this formula may hold other molecules, as an isomer does, and then isn't a form of the same compound.", "In a crystal of molecules, the gap in r²SCAN+rVV10 was typically 35 to 45% narrower than by G₀W₀ in our tests."], "structure": {"cell": {"a": 5.388, "b": 8.068, "c": 11.86}, "sites": [["C", "4a", 0.109, 0.1153, 0.1808], ["C", "4a", 0.1733, 0.5957, 0.3227], ["C", "4a", 0.2489, 0.4376, 0.3837], ["H", "4a", 0.0146, 0.2642, 0.8697], ["H", "4a", 0.0505, 0.5626, 0.8965], ["H", "4a", 0.1002, 0.8306, 0.0143], ["H", "4a", 0.2043, 0.3305, 0.3318], ["H", "4a", 0.2436, 0.5882, 0.2365], ["H", "4a", 0.2333, 0.85, 0.3359], ["H", "4a", 0.2504, 0.7508, 0.4606], ["O", "4a", 0.2015, 0.2291, 0.121], ["O", "4a", 0.2278, 0.0169, 0.2415], ["N", "4a", 0.2095, 0.2578, 0.876], ["S", "4a", 0.1052, 0.4115, 0.522]], "relaxed_in": "r²SCAN+rVV10", "before_relaxation": {"source": "a measured one from the Crystallography Open Database", "space_group": "P2_12_12_1", "cell": {"a": 5.416, "b": 8.143, "c": 11.936}, "sites": [["C", "4a", 0.114, 0.1105, 0.1805], ["C", "4a", 0.1682, 0.5921, 0.3225], ["C", "4a", 0.2436, 0.4355, 0.3832], ["H", "4a", 0.051, 0.275, 0.869], ["H", "4a", 0.08, 0.569, 0.8914], ["H", "4a", 0.094, 0.845, 0.011], ["H", "4a", 0.196, 0.3379, 0.3389], ["H", "4a", 0.225, 0.5824, 0.2491], ["H", "4a", 0.238, 0.8201, 0.3409], ["H", "4a", 0.248, 0.7427, 0.4454], ["O", "4a", 0.2065, 0.222, 0.1201], ["O", "4a", 0.23, 0.013, 0.2411], ["N", "4a", 0.2145, 0.2622, 0.875], ["S", "4a", 0.1096, 0.4146, 0.5226]]}}, "values": {"formation_energy_eV_per_atom": -0.462, "energy_above_hull_meV_per_atom": 119, "cohesive_energy_eV_per_atom": 4.25, "band_gap_eV": 5.08, "gap_is_direct": false, "least_direct_gap_eV": 5.13, "density_g_per_cm3": 1.56, "volume_Å3_per_atom": 9.21, "magnetic_order": "none", "covalent_groups_of_non_metals_per_formula_unit": {"C3H7NO2S": 1}, "dimensions_of_bonding": 0, "is_polar": false, "nearest_neighbours_Å": {"H–N": 1.03, "C–H": 1.09, "C–O": 1.25, "H–S": 1.36}, "neighbours": {"C1": "2 O at 1.25 and 1.26 Å (126° apart) and 1 C at 1.53 Å", "C2": "1 H at 1.09 Å, 1 N at 1.48 Å and 2 C at 1.52 and 1.53 Å", "C3": "2 H at 1.09 Å (107° apart), 1 C at 1.52 Å and 1 S at 1.83 Å (C–C–S 114°)", "H1": "1 N at 1.05 Å, facing 1 O at 1.69 Å (N–H···O 172°)", "H2, H4 and H5": "1 C at 1.09 Å", "H3": "1 S at 1.36 Å, facing 1 S at 2.52 Å (S–H···S 154°)", "H6 and H7": "1 N at 1.03 to 1.04 Å, facing 1 O at 1.75 to 1.93 Å (N–H···O 160°)", "O1 and O2": "1 C at 1.25 to 1.26 Å", "N": "3 H (1 at 1.03, 1 at 1.04 and 1 at 1.05 Å) and 1 C at 1.48 Å", "S": "1 H at 1.36 Å and 1 C at 1.83 Å"}, "lowest_mixture_of_other_formulas": [{"formula": "H2O", "space_group": "R-3", "share_of_atoms": 0.286, "formation_energy_eV_per_atom": -1.067, "structure_is_from": "the Materials Project"}, {"formula": "(NH4)2CO3·H2O", "space_group": "Pnma", "share_of_atoms": 0.202, "formation_energy_eV_per_atom": -0.855, "structure_is_from": "OQMD"}, {"formula": "C", "share_of_atoms": 0.202}, {"formula": "(NH4)2S5", "space_group": "P2_1/c", "share_of_atoms": 0.179, "formation_energy_eV_per_atom": -0.3, "structure_is_from": "the Materials Project"}, {"formula": "(NH4)2S", "space_group": "Fm-3m", "share_of_atoms": 0.131, "formation_energy_eV_per_atom": -0.377, "structure_is_from": "OQMD"}], "energy_above_that_mixture_meV_per_atom": 119}, "measured": ["Measured at 30 K: a = 5.416 Å, b = 8.143 Å and c = 11.936 Å (Acta Crystallographica E, 2005; COD 2206612). The relaxed volume is 2.1% smaller. In the measured cell, the relaxed fractional coordinates put every atom but H within 0.07 Å of its measured place, and every H within 0.26 Å. A measured place of H is often rough, above all where it was found with X-rays, which hardly see H and put it too near the atom that it is bonded to.", "The measured enthalpy of formation is −0.395 eV per atom, taken here to be of the form with space group P2_12_12_1 (quoted by Weiss et al., BMC Biophysics, 2018).", "A measured enthalpy of formation is usually for about 298 K, and from the elements in their standard states. It includes zero-point motion and the heat that the compound and its elements take up from 0 K, which a calculated formation energy leaves out.", "Measured: formation enthalpy -534 kJ/mol.", "Measured: formation enthalpy -534.1 kJ/mol (quoted from NIST WebBook).", "Measured: formation enthalpy -534.1 kJ/mol, or -0.3954 eV/atom (quoted from NIST WebBook).", "Measured: optical gap 4.62 eV (powder, UV transmission in KBr pellet).", "Measured: volume 9.40 Å³/atom (30 K, diffraction)."], "notes_on_the_results": {"notes": ["DFT reaches this structure both by itself and after a learned potential has taken the relaxation's first steps. No distortion of lower symmetry was looked for, except any that an order of spins or orbitals brings, so the crystal may be unstable against one.", "The strongest bonds, judged by their lengths, form separate C₃H₇O₂NS groups, and the shortest contact between those is H–O at 1.69 Å. Between atoms other than H it is O–N at 2.74 Å.", "Another structure of this formula, in space group P2_1/c, lies 5 meV per atom above the crystal, which counts as a tie, and its volume is about 4% larger.", "The relaxed crystal is itself among the listed phases, and the Materials Project or the COD lists a sample in its space group.", "No moments survive from a start with parallel spins.", "The band gap is indirect, from a point near k = (0.41, 0.23, 0.04) to a point near k = (0.24, 0.02, 0). At their nearest, the two edges' k-points lie 0.26 Å⁻¹ apart. The least direct gap lies at a point near k = (0.28, 0.19, 0). Here k is in the reciprocal axes of the conventional cell."]}, "run_times": {"relaxation_and_ground_state": ["The learned potential PET-MAD, first guess at the structure, which DFT may not use (56 atoms): 46 s on 4 vCPUs (AMD EPYC).", "r²SCAN+rVV10 single point, 2 runs (56 atoms, 24 k-points, spin-polarised): 17 to 18 s each on 16 vCPUs (AMD EPYC).", "r²SCAN+rVV10 relaxation, 4 runs (56 atoms): from 16 s (12 k-points, 6 steps) to 35 s (24 k-points, 12 steps) on 16 vCPUs (AMD EPYC), summing to 99 s.", "r²SCAN+rVV10 single point with band energies, 4 runs (56 atoms, 24 k-points): from 14 s (bands at 10 k-points) to 28 s (bands at 45 k-points) on 16 vCPUs (AMD EPYC), summing to 88 s.", "Together these used 62 vCPU-minutes."]}}